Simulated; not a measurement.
{"formula": "Ba3SnP3", "space_group": "P2_1/c", "property": "point defect", "of": {"defect": "S on P's site", "site": ["P", "4e", 0.2574, 0.6972, 0.8749]}, "method": {"name": "r²SCAN+rVV10 supercell at one k-point, searched from several starting structures in PBEsol, corrected for its size, and set against HSE06's band edges", "program": "VASP 6.6.1, with our DFT code for the band edges and the permittivity, and pydefect 0.10.1 for the correction"}, "notes": ["Only the nearest neighbours are listed, so longer bonds may be left out."], "caution": "The crystal's structure or ground state is in some doubt; see the notes after the results.", "values": {"host_band_gap_eV": 1.38, "stable_charges": [1, -1], "transition_levels": [{"charges": "+1/-1", "above_valence_band_eV": 0.9, "below_conduction_band_eV": 0.48}], "formation_energy_with_fermi_level_at_valence_band_top_eV": {"+1": 0.42, "-1": 2.21}, "formation_energy_with_fermi_level_in_mid_gap_eV": 1.11, "growth_for_these_energies": {"favours_the_defect": "most", "chemical_potentials_from_elements_at_0_K_eV": {"S": -3.05, "P": -0.7}, "in_equilibrium_with": ["solid BaSn₂ from the Materials Project", "solid BaS from the Materials Project", "solid Ba₃Sn₂P₄ from the Materials Project"]}}, "structure": {"cell": {"a": 8.819, "b": 12.697, "c": 8.625, "beta": 114.23}, "sites": [["Ba", "4e", 0.0001, 0.1648, 0.0088], ["Ba", "4e", 0.2321, 0.5696, 0.2016], ["Ba", "4e", 0.4396, 0.2053, 0.821], ["Sn", "4e", 0.3354, 0.5062, 0.8616], ["P", "4e", 0.1664, 0.1322, 0.433], ["P", "4e", 0.2574, 0.6972, 0.8749], ["P", "4e", 0.3407, 0.0314, 0.0806]], "relaxed_in": "r²SCAN+rVV10", "starting_structure": "a calculated one from the Materials Project"}, "ground_state": {"method": "r²SCAN+rVV10", "program": "our DFT code", "energy_above_hull_meV_per_atom": 0, "magnetic_order": "none"}, "notes_on_the_results": {"notes": ["Charges from +1 to −1 were calculated, in a supercell of 56 atoms whose images lie 9.5 Å apart. There, at one mean-value k-point, away from Γ, VASP relaxed twelve defect structures with PBEsol, and then, with r²SCAN+rVV10, the best at each charge that the defect held. A relaxation stops, often at its first step in the second functional, once it is predicted to gain under 4 meV more in the first or 8 meV in the second, and that gain is counted. One that runs out of steps may have up to 50 meV left. The size correction (after Kumagai and Oba) uses a static permittivity of 21 to 28 by axis. Of three sites it is on the one that is lowest at a charge of +1, by 0.10 and 0.29 eV in PBEsol. Its other charges were started only there, and on another site its levels may differ.", "Aligned by the mean electrostatic potential, HSE06's valence-band top lies 0.21 eV below r²SCAN+rVV10's, and its conduction-band bottom 0.17 eV above r²SCAN+rVV10's, whose gap is 1.00 eV with the supercell's settings. These values leave out spin–orbit coupling, which hardly changes the ground state's gap. Unless it is said below, a deep level stays put while those edges move, so its depth changes by that edge's shift.", "The level (+1/−1) takes more than one electron at once (negative U), and there the charge 0 lies 0.10 eV higher with its electron self-trapped (and its self-interaction taken out).", "At a charge of +1, it has 1 Sn at 2.64 Å and 2 Ba at 3.11 to 3.16 Å, where P had 1 Sn at 2.54 Å and 2 Ba at 3.13 to 3.18 Å. At a charge of −1, it has 6 Ba at 2.96 to 3.50 Å and 1 Sn at 3.16 Å, where P had 1 Sn at 2.54 Å and 5 Ba at 3.13 to 3.70 Å, and lies 0.6 Å off the site.", "The following capture's numbers are only for information, and aren't settled, since one of its two states is never stable. At a charge of 0 the defect can capture a hole from the valence-band top, which frees 1.00 eV. The atoms then move, by 4.9 amu^½ Å in mass-weighted distance, and give 0.53 eV to phonons, so the emission peaks at 0.47 eV. Of that relaxation, 0.09 eV is the correction for the cell's size, mostly for the ions' polarisation beyond it. The motion and its forces are only those within the cell. By the forces that set off that motion, the phonons' mean energy is 21 meV, and so the Huang–Rhys factor is 25. That makes the band 0.25 eV wide at half its height in the cold, and 0.40 eV at 300 K. The two states' parabolas cross 0.10 eV up, which is the classical barrier to capture without light. Any error in HSE06's gap passes into these energies. This capture is at the level (+1/0), 1.00 eV above the valence-band top and 0.38 eV below the conduction-band bottom. That isn't among the levels above, since the state at a charge of 0 misses being stable by 0.10 eV where it comes nearest. In that state the electron traps itself. 28% of its orbital is on one Sn, with 11% on one S, 17% in all on two P and 6% on another Sn nearby. The first Sn's 2 bonds to P, of 2.46 to 2.50 Å, lengthen by 0.03 Å, its bond to S, of 2.64 Å, lengthens by 0.31 Å, and its bond to Sn, of 2.89 Å, lengthens by 0.07 Å. The Sn moves 0.18 Å relative to those neighbours.", "With the Fermi level at the valence-band top, the formation energy is 1.42 eV at a charge of 0. By these runs that charge is never stable.", "The remaining notes are on the crystal's structure and ground state.", "At its size, the gap in r²SCAN+rVV10 is typically 20 to 40% too narrow, by our tests, and can be under half the real one."], "on_the_method": {"known_error": "Twenty donors' levels were 0.15 eV from measured ones on average, but the seven deeper than 0.1 eV were 0.4 off and the worst 1.4; formation energies were 0.5 eV off for Schottky and Frenkel pairs, nearly all in halides, and a like calculation of neutral oxygen vacancies was 0.8 eV off."}}, "run_times": {"this_property": ["Our DFT code, r²SCAN single point (28 atoms, 12 k-points): 24 s on 4 vCPUs (AMD EPYC).", "Our DFT code, r²SCAN single point (28 atoms, 48 k-points): 22 s on 16 vCPUs (AMD EPYC).", "Our DFT code, r²SCAN single point with band energies, 3 runs (28 atoms, 12 k-points): from 11 s (bands at 10 k-points) to 31 s (bands at 49 k-points) on 16 vCPUs (AMD EPYC), summing to 57 s.", "Our DFT code, HSE06 single point with band energies (28 atoms, 10 k-points, bands at 6 k-points): 6.3 min on 32 vCPUs (AMD EPYC).", "Our DFT code, r²SCAN single point with band energies (28 atoms, 24 k-points, bands at 4 k-points): 14 s on 16 vCPUs (AMD EPYC).", "Our DFT code, r²SCAN DFPT Γ-point phonons, permittivity and Born charges with their ground state (28 atoms, 32 k-points, further k-points of its own for the field's response): 6.4 min on 16 vCPUs (AMD EPYC).", "pydefect, finite-size charge corrections, 29 runs: 2 to 4 s each on 4 vCPUs, summing to 77 s.", "Its runs, timed or not, include those on the perfect crystal, and any on an element, but not those behind its hull of competing phases."]}}